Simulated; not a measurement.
{"formula": "ZnCN2", "space_group": "I-42d", "property": "point defect", "of": {"defect": "Cr on Zn's site"}, "method": {"name": "r²SCAN supercell at one k-point, searched from several starting structures in PBEsol, corrected for its size, and set against HSE06's band edges, with the energies of the states that are stable or nearly so from a larger supercell of 160 atoms", "program": "VASP 6.6.1, with our DFT code for the band edges and the permittivity, and pydefect 0.10.1 for the correction", "known_error": "Twenty-nine levels of Ti to Cu, nearly all in tetrahedral semiconductors, were 0.2 eV from measured ones on average, but both in gaps of over 3.5 eV were 0.8 too high; formation energies were 0.5 eV off for Schottky and Frenkel pairs, nearly all in halides, and a like calculation of neutral oxygen vacancies was 0.8 eV off; those tests had no larger supercell."}, "notes": ["Charges from +4 to −2 were calculated, in a supercell of 64 atoms whose images lie 10.3 Å apart. There, at one mean-value k-point, away from Γ, VASP relaxed 43 defect structures with PBEsol, and then, with r²SCAN, the best at each charge that the defect held. A relaxation stops, often at its first step in the second functional, once it is predicted to gain under 4 meV more in the first or 8 meV in the second, and that gain is counted. One that runs out of steps may have up to 50 meV left. The size correction (after Kumagai and Oba) uses a static permittivity of 5.7 to 8.7 by axis.", "Where Cr has a partly filled d or f shell, its levels are less sure, since r²SCAN misplaces such a shell.", "The remaining notes are on the crystal's structure and ground state.", "The gap in r²SCAN is typically 20 to 30% too narrow, by our tests."], "caution": "Some of these results are doubtful; see the notes after them.", "values": {"host_band_gap_eV": 4.9, "stable_charges": [2, 1, 0, -1, -2], "transition_levels": [{"charges": "+2/+1", "above_valence_band_eV": 0.33, "below_conduction_band_eV": 4.57}, {"charges": "+1/0", "above_valence_band_eV": 2.07, "below_conduction_band_eV": 2.83}, {"charges": "0/-1", "above_valence_band_eV": 3.76, "below_conduction_band_eV": 1.14}, {"charges": "-1/-2", "above_valence_band_eV": 4.56, "below_conduction_band_eV": 0.34}], "formation_energy_with_fermi_level_at_valence_band_top_eV": {"+2": -0.3, "+1": 0.03, "0": 2.1, "-1": 5.86, "-2": 10.41}, "formation_energy_with_fermi_level_in_mid_gap_eV": 2.1, "growth_for_these_energies": {"chemical_potentials_from_elements_at_0_K_eV": {"Cr": -1.43, "Zn": 0.0}, "in_equilibrium_with": ["elemental C", "elemental Zn", "solid CrN from the Materials Project"]}, "unpaired_electrons": {"+2": 2, "+1": 3, "0": 4, "-1": 5, "-2": 4}, "capture_of_a_carrier": {"charge_before": 1, "captures": "electron", "zero_phonon_line_eV": 2.83, "relaxation_energy_eV": 0.7, "mean_phonon_energy_meV": 105, "huang_rhys_factor": 6.7, "classical_barrier_to_nonradiative_capture_eV": 1.63, "emission_peak_if_radiative_eV": 2.13, "emission_width_at_300_K_eV": 0.65}}, "structure": {"cell": {"a": 8.786, "c": 5.411}, "sites": [["Zn", "8d", 0.0464, 0.25, 0.125], ["C", "8d", 0.5685, 0.25, 0.125], ["N", "16e", 0.0723, 0.6912, 0.4202]], "relaxed_in": "r²SCAN", "starting_structure": "a measured one from the Crystallography Open Database"}, "ground_state": {"method": "r²SCAN", "program": "our DFT code", "energy_above_hull_meV_per_atom": 0, "magnetic_order": "none"}, "notes_on_the_results": {"notes": ["Aligned by the mean electrostatic potential, HSE06's valence-band top lies 0.58 eV below r²SCAN's, and its conduction-band bottom 0.44 eV above r²SCAN's, whose gap is 3.89 eV with the supercell's settings. Unless it is said below, a deep level stays put while those edges move, so its depth changes by that edge's shift.", "With r²SCAN, VASP also relaxed the states that are stable or nearly so in a larger supercell, of 160 atoms whose images lie 13.6 Å apart, and corrected them likewise. That changed their energies by −0.02 eV at +2, −0.03 eV at +1, 0.00 eV at 0, −0.01 eV at −1 and +0.30 eV at −2. The results include those changes, while the structures, the relaxation that follows a capture and any other state's energy are the first cell's. Counting from the valence-band top, the first cell alone gave (+2/+1) at 0.34 eV; (+1/0) at 2.04 eV; (0/−1) at 3.76 eV; (−1/−2) at 4.24 eV. A still larger cell might move (−1/−2) by up to as much again, either way.", "At a charge of +2, with two unpaired electrons and 87% of the atoms' spin on one Cr, it has 4 N at 1.88 Å, where Zn had 4 N at 1.98 to 2.03 Å. At a charge of +1, with three unpaired electrons and 91% of the atoms' spin on one Cr, it has 4 N at 1.99 Å, where Zn had 4 N at 1.98 to 2.03 Å. At a charge of 0, with four unpaired electrons and 93% of the atoms' spin on one Cr, it has 4 N at 2.03 to 2.13 Å, where Zn had 4 N at 1.98 to 2.03 Å. At a charge of −1, with five unpaired electrons and 90% of the atoms' spin on one Cr, it has 4 N at 2.09 to 2.26 Å, where Zn had 4 N at 1.98 to 2.03 Å. At a charge of −2, with four unpaired electrons and 93% of the atoms' spin on one Cr, it has 1 C at 2.01 Å and 4 N at 2.01 to 2.33 Å, where Zn had 4 N at 1.98 to 2.03 Å, and lies 0.5 Å off the site, and one Zn atom has moved 1.0 Å towards the defect's site.", "By these energies the crystal can't form from N₂ at 1000 K and 1 bar (−1.03 eV for N), so the growth that needs the least of that gas is taken, whether or not it is the best.", "At a charge of +1 the defect can capture an electron from the conduction-band bottom, which frees 2.83 eV. The atoms then move, by 1.7 amu^½ Å in mass-weighted distance, and give 0.70 eV to phonons, so the emission peaks at 2.13 eV. Of that relaxation, 0.28 eV is the correction for the cell's size, mostly for the ions' polarisation beyond it. The motion and its forces are only those within the cell. By the forces that set off that motion, the phonons' mean energy is 105 meV, and so the Huang–Rhys factor is 6.7. That makes the band 0.64 eV wide at half its height in the cold, and 0.65 eV at 300 K. The two states' parabolas cross 1.6 eV up, which is the classical barrier to capture without light. Any error in HSE06's gap passes into these energies. Stiff modes rule the phonons' mean energy, so the Huang–Rhys factor is a lower bound. This isn't the light of a transition within Cr's own d or f shells, which wasn't calculated. The electron is taken from its band's edge, though by this method it first traps itself in this crystal, by 0.37 eV, which would lower the zero-phonon line by as much. In our tests in GaN, this method's emission peaks were 0.15 to 0.9 eV too low.", "With the Fermi level at the valence-band top, the formation energy is 1.94 eV at a charge of +4. By these runs that charge is never stable, and in a larger cell the defect may not keep it.", "With the Fermi level less than 0.15 eV above the valence-band top its energy is below zero, so it would form until it had pushed the Fermi level back.", "The level (+2/+1) lies inside r²SCAN's own valence band, and would leave the gap if it moved with that edge to HSE06's. The level (−1/−2) lies inside r²SCAN's own conduction band, and would leave the gap if it moved with that edge to HSE06's. By this method, the last electron at a charge of −2 is bound hardly more deeply, if at all, than one that traps itself in the perfect crystal, which gains 0.37 eV with its self-interaction avoided. So it may belong or pass to the host, and that charge may not be stable. Only the nearest neighbours are listed, so longer bonds may be left out. HSE06 often makes so wide a gap too narrow, by a few tenths of an eV or, in the widest, by over 2 eV, so levels may lie further from one edge or both than is given, and one just inside the true gap may be missed. The edges' error also passes into the formation energies of charged states, and of those with a shallow or localised carrier.", "The remaining notes are on the crystal's structure and ground state.", "Learned potentials relaxed some other structures of this formula and put them higher, and DFT didn't calculate them, so one may still be lower."]}, "run_times": {"this_property": ["Our DFT code, r²SCAN single point (16 atoms, 45 k-points): 4 s on 4 vCPUs (AMD EPYC).", "Our DFT code, HSE06 single point with band energies (16 atoms, 45 k-points, bands at 4 k-points): 52 s on 16 vCPUs (AMD EPYC).", "Our DFT code, r²SCAN single point with band energies (16 atoms, 6×6×6 k-mesh, bands at 4 k-points): 13 s on 4 vCPUs (AMD EPYC).", "Our DFT code, r²SCAN DFPT Γ-point phonons, permittivity and Born charges with their ground state (16 atoms, 45 k-points, further k-points of its own for the field's response): 22 s on 16 vCPUs (AMD EPYC).", "pydefect, finite-size charge corrections, 45 runs: 2 to 12 s each on 4 vCPUs, summing to 2.1 min.", "Its runs, timed or not, include those on the perfect crystal, and any on an element, but not those behind its hull of competing phases."]}}